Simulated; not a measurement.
{"formula": "LaGaTiO5", "space_group": "C2/c", "property": "band gap under pressure", "method": {"name": "r²SCAN, from cells of slightly less and more volume with the shape and atoms relaxed, at 0 K", "program": "dft", "known_error": "In our tests of r²SCAN on nine mostly stiff crystals without moments, the gap's dE/d ln V was on average 1.0 eV from the measured one and its dE/dP 7 meV per GPa, though a soft crystal's error per GPa can be many times that."}, "notes": ["The remaining notes are on the crystal's structure and ground state.", "In a wide-gap oxide of Ti, V, Nb, Ta, Mo or W, the gap in r²SCAN is typically 0 to 15% below the measured edge of absorption, by our tests."], "caution": "Some of these results are doubtful; see the notes after them.", "values": {"gap_slope_with_pressure_meV_per_GPa": 25.2, "gap_slope_with_log_volume_eV": -3.12, "least_direct_gap_slope_with_log_volume_eV": null, "hydrostatic_bulk_modulus_GPa": 124}, "structure": {"cell": {"a": 6.709, "b": 9.115, "c": 7.216, "beta": 112.3}, "sites": [["La", "4e", 0, 0.3304, 0.25], ["Ga", "4e", 0, 0.6842, 0.25], ["Ti", "4a", 0, 0, 0], ["O", "4e", 0, 0.0655, 0.25], ["O", "8f", 0.1034, 0.2029, 0.5965], ["O", "8f", 0.1937, 0.4435, 0.9256]], "relaxed_in": "r²SCAN", "starting_structure": "a calculated one from the Alexandria database"}, "ground_state": {"method": "r²SCAN", "program": "dft", "energy_above_hull_meV_per_atom": 30, "band_gap_eV": 3.35, "magnetic_order": "none"}, "notes_on_the_results": {"notes": ["With 2% less and more volume (steps of 0.02 in ln V), and the shape and atoms relaxed, the pressure changes by +2.59 and −2.37 GPa, which is a bulk modulus of 124 GPa. Each 1% of volume changes a by 0.59%, b by 0.17% and c by 0.46%, and the angles too.", "The r²SCAN gap changes by +64 meV when squeezed and by −61 meV when stretched, so dE/d ln V is −3.12 eV and dE/dP is 25.2 meV per GPa.", "The least direct gap changes by +36 meV when squeezed and by −49 meV when stretched. Those make no single slope. The squeezed side alone gives a dE/d ln V of −1.81 eV and the stretched side −2.47, and neither counts as a result.", "Its elastic constants didn't settle whether the structure is mechanically stable, and these results are for it with its symmetry kept."]}, "run_times": {"this_property": ["r²SCAN relaxation in a fixed cell, 7 runs (16 atoms, 192 k-points): from 20 s to 28 s (both of those: 5 steps) on 16 vCPUs (AMD EPYC), summing to 2.7 min.", "r²SCAN single point with band energies, 3 runs (16 atoms, 48 k-points, bands at 61 k-points): 7 to 9 s each on 16 vCPUs (AMD EPYC), summing to 25 s.", "Together these used 50 vCPU-minutes."]}}